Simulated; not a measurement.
{"formula": "C14H12BrNO", "space_group": "P2_1", "property": "orbital make-up of the electronic states", "method": {"name": "r²SCAN+rVV10, with Löwdin's projections of the states", "program": "our DFT code", "known_error": "In our tests on 61 crystals, our DFT code and VASP agreed within 0.05 eV on a centre and 1 point on a share nine times in ten, but another choice of orbitals often changes a share by 10 to 60% of itself, and typically moves a centre by 0.1 eV, or by 0.3 for an early metal's d and 0.7 for a metal's p."}, "notes": ["Our DFT code projects the states on free atoms' orbitals, made orthogonal by Löwdin's method, and our own script averages over energy, so counts and shares are approximate.", "A shell's centre is the mean energy of the middle 80% of its filled states, over all its element's atoms, and its marks are the means around their 10% and 90% points. Its count includes its share of the bonds, so a formally empty shell has one too.", "Energies are from the valence-band top, and states are counted down to −12 eV. A shell may have gaps between its marks, so its centre is a mean and needn't be a level. Weight in a distant band can pull a mark far out, and the centre too.", "The shares of the highest filled and the lowest empty state are means over any states that are degenerate with them. Those within 0.3 eV can differ, since a flatter band nearby can outweigh that state.", "The rest of the states lies in shells that aren't named, such as most elements' outer s, or in no orbital, as between the atoms.", "These states are calculated without spin–orbit coupling, which would split Br 4p.", "The remaining notes are on the crystal's structure and ground state.", "In a crystal of molecules, the gap in r²SCAN+rVV10 was typically 35 to 45% narrower than by G₀W₀ in our tests."], "caution": "Some of these results are doubtful; see the notes after them.", "structure": {"cell": {"a": 6.554, "b": 7.588, "c": 11.722, "beta": 104.4}, "sites": [["C", "2a", -0.0094, 0, 0.0701], ["C", "2a", 0.0045, 0.3017, 0.4566], ["C", "2a", 0.0335, 0.4224, 0.2704], ["C", "2a", 0.0852, 0.834, 0.6622], ["C", "2a", 0.2101, 0.358, 0.507], ["C", "2a", 0.2377, 0.4804, 0.3182], ["C", "2a", 0.305, 0.7754, 0.7197], ["C", "2a", 0.2959, 0.9535, 0.2808], ["C", "2a", 0.3245, 0.4479, 0.4371], ["C", "2a", 0.3192, 0.8827, 0.1749], ["C", "2a", 0.3269, 0.276, 0.7296], ["C", "2a", 0.3475, 0.3474, 0.6235], ["C", "2a", 0.4621, 0.9328, 0.3803], ["C", "2a", 0.4926, 0.2932, 0.8282], ["H", "2a", 0.0402, 0.9468, 0.822], ["H", "2a", 0.0384, 0.1361, 0.0931], ["H", "2a", 0.0855, 0.7336, 0.4904], ["H", "2a", 0.1008, 0.4496, 0.8706], ["H", "2a", 0.106, 0.4946, 0.0198], ["H", "2a", 0.1548, 0.024, 0.2859], ["H", "2a", 0.1849, 0.2069, 0.7351], ["H", "2a", 0.3051, 0.651, 0.7671], ["H", "2a", 0.3258, 0.5491, 0.265], ["H", "2a", 0.3863, 0.8718, 0.7844], ["H", "2a", 0.3964, 0.7545, 0.655], ["H", "2a", 0.3694, 0.0633, 0.5194], ["O", "2a", 0.1694, 0.8915, 0.0727], ["N", "2a", 0.479, 0.9912, 0.4931], ["Br", "2a", 0.469, 0.186, 0.9705]], "relaxed_in": "r²SCAN+rVV10", "starting_structure": "a measured one from the Crystallography Open Database"}, "values": {"filled_shells": {"C 2p": {"electrons_per_atom": 2.8, "centre_eV": -5.17, "lower_mark_eV": -9.3, "upper_mark_eV": -1.2}, "H 1s": {"electrons_per_atom": 0.6, "centre_eV": -5.85, "lower_mark_eV": -9.8, "upper_mark_eV": -3.3}, "O 2p": {"electrons_per_atom": 4.1, "centre_eV": -4.99, "lower_mark_eV": -8.5, "upper_mark_eV": -1.4}, "N 2p": {"electrons_per_atom": 3.5, "centre_eV": -6.17, "lower_mark_eV": -10.2, "upper_mark_eV": -0.9}, "Br 4p": {"electrons_per_atom": 5.0, "centre_eV": -2.79, "lower_mark_eV": -5.9, "upper_mark_eV": -1.3}}, "shares_within_0.3_eV_of_the_valence_band_top_percent": {"C 2p": 72, "N 2p": 12, "Br 4p": 6, "O 2p": 6, "H 1s": 2, "the rest": 1}, "shares_within_0.3_eV_of_the_conduction_band_bottom_percent": {"C 2p": 89, "O 2p": 2, "H 1s": 1, "Br 4p": 1, "the rest": 7}, "shares_of_the_highest_filled_state_percent": {"C 2p": 63, "N 2p": 17, "Br 4p": 14, "O 2p": 3, "H 1s": 1, "the rest": 1}, "shares_of_the_lowest_empty_state_percent": {"C 2p": 88, "O 2p": 3, "H 1s": 2, "Br 4p": 1, "the rest": 7}}, "ground_state": {"method": "r²SCAN+rVV10", "program": "our DFT code", "energy_above_hull_meV_per_atom": 219, "magnetic_order": "none"}, "notes_on_the_results": {"notes": ["What a shell has below the lowest energy that is counted, as in the 2s bands of N, O and F, is left out, so its count can be short. That limit may run through a band here, so the marks and centres of N 2p may depend on it.", "The remaining notes are on the crystal's structure and ground state.", "Its volume ends 5% smaller than in the measured structure from which it began. The calculation leaves out thermal and zero-point expansion."]}, "run_times": {"this_property": ["Our DFT code, r²SCAN+rVV10 single point with density of states (58 atoms, 48 k-points, 360-point k-mesh for the density of states): 5.2 min on 16 vCPUs (Intel Xeon)."]}}